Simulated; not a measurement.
{"formula": "Sc2NiAg", "space_group": "P4/mmm", "property": "Bader charges", "method": {"name": "r²SCAN, with Bader's analysis of the density", "program": "our DFT code", "known_error": "In our tests on over 100 crystals, our DFT code's and VASP's mean charges of an element differed by 0.01 e in the median, and by about 0.3 e at most, in perchlorates, where our DFT code's match a calculation with all the electrons."}, "notes": ["A Bader charge is not an oxidation state: in a salt it's usually smaller, and in an alloy it also counts how the atoms share the space.", "Our own script averages the atoms' charges, and gives any maximum of the density on a bond between two like atoms of a non-metal or metalloid to those atoms.", "Electrons between the atoms, as in an electride, count as an atom's unless the density has a maximum there."], "caution": "The crystal's structure or ground state is in some doubt; see the notes after the results.", "values": {"mean_charges_e": {"Sc": 1.52, "Ni": -1.51, "Ag": -1.54}, "mean_basin_volumes_Å3": {"Sc": 11.5, "Ni": 23.0, "Ag": 25.3}}, "structure": {"cell": {"a": 4.648, "c": 3.298}, "sites": [["Sc", "2e", 0, 0.5, 0.5], ["Ni", "1a", 0, 0, 0], ["Ag", "1c", 0.5, 0.5, 0]], "relaxed_in": "r²SCAN", "starting_structure": "a calculated one from the Alexandria database"}, "ground_state": {"method": "r²SCAN", "program": "our DFT code", "energy_above_hull_meV_per_atom": 68, "magnetic_order": "none"}, "notes_on_the_results": {"notes": ["The remaining notes are on the crystal's structure and ground state.", "Another structure of this formula, one from Alexandria in space group P4/mmm too but with its atoms arranged differently, lies 66 meV per atom below the crystal."]}, "run_times": {"this_property": ["Our DFT code, r²SCAN single point with Bader charges (4 atoms, 2,800 k-points): 36 s on 4 vCPUs (Intel Xeon)."]}}